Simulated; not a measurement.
{"formula": "LaSc4S6", "space_group": "Cmcm", "property": "orbital make-up of the electronic states", "method": {"name": "r²SCAN, with Löwdin's projections of the states", "program": "our DFT code", "known_error": "In our tests on 61 crystals, our DFT code and VASP agreed within 0.05 eV on a centre and 1 point on a share nine times in ten, but another choice of orbitals often changes a share by 10 to 60% of itself, and typically moves a centre by 0.1 eV, or by 0.3 for an early metal's d and 0.7 for a metal's p."}, "notes": ["Our DFT code projects the states on free atoms' orbitals, made orthogonal by Löwdin's method, and our own script averages over energy, so counts and shares are approximate.", "A shell's centre is the mean energy of the middle 80% of its filled states, over all its element's atoms, and its marks are the means around their 10% and 90% points. Its count includes its share of the bonds, so a formally empty shell has one too.", "Energies are from the Fermi level, and states are counted down to −12 eV, or −17 for La 5d, Sc 3d and S 3p. A shell may have gaps between its marks, so its centre is a mean and needn't be a level. Weight in a distant band can pull a mark far out, and the centre too.", "Densities of states are of both spins, and are converged to about 5%, except beside narrow peaks and in dips. Those at the Fermi level are averaged over about 0.1 eV, so beside a steep edge they take in its tail.", "The rest of the states lies in shells that aren't named, such as most elements' outer s, or in no orbital, as between the atoms. Most metals' empty p shells aren't projected on, so their neighbours' counts and shares take in part of that weight.", "The d shells of La and Sc are wide enough to take in part of the neighbours' states, so their weight in the filled states and at the Fermi level can be too high.", "The f shell of La is empty in the free atom, so its count is mixed in from other states, and its weight in the filled states and at the Fermi level depends much on the projection."], "structure": {"cell": {"a": 3.759, "b": 12.199, "c": 19.07}, "sites": [["La", "4c", 0, 0.1561, 0.25], ["Sc", "8f", 0, 0.0947, 0.6232], ["Sc", "8f", 0, 0.3589, 0.5393], ["S", "4a", 0, 0, 0], ["S", "4c", 0, 0.8313, 0.25], ["S", "8f", 0, 0.2683, 0.0863], ["S", "8f", 0, 0.4586, 0.6586]], "relaxed_in": "r²SCAN", "starting_structure": "a calculated one from the Alexandria database"}, "values": {"filled_shells": {"La 5d": {"electrons_per_atom": 1.8, "centre_eV": null, "lower_mark_eV": null, "upper_mark_eV": -2.2}, "La 4f": {"electrons_per_atom": 0.2, "centre_eV": -3.1, "lower_mark_eV": -5.0, "upper_mark_eV": -0.3}, "Sc 3d": {"electrons_per_atom": 1.9, "centre_eV": null, "lower_mark_eV": null, "upper_mark_eV": -0.2}, "S 3p": {"electrons_per_atom": 4.7, "centre_eV": -4.82, "lower_mark_eV": -6.4, "upper_mark_eV": -3.3}}, "states_at_the_fermi_level_per_eV_per_atom": 0.36, "mean_states_per_eV_per_atom_in_ranges_from_the_fermi_level": {"−1.5 to 0 eV": 0.18, "−0.3 to 0 eV": 0.36, "0 to 0.3 eV": 0.4, "0 to 1.5 eV": 0.85}, "shares_at_the_fermi_level_percent": {"Sc 3d": 80, "S 3p": 7, "La 5d": 4, "La 4f": 2, "the rest": 7}, "states_at_the_fermi_level_per_eV_per_atom_of_its_element": {"La 5d": 0.16, "La 4f": 0.094, "Sc 3d": 0.79, "S 3p": 0.049}}, "ground_state": {"method": "r²SCAN", "program": "our DFT code", "energy_above_hull_meV_per_atom": 15, "magnetic_order": "none"}, "notes_on_the_results": {"notes": ["Part of La 5d lies far down, among the s bands, which pull its lower mark down to −13.6 eV, and can pull its centre too, which comes out at −5.47 eV, so neither is given as a value.", "Part of Sc 3d lies far down, among the s bands, which pull its lower mark down to −9.9 eV, and can pull its centre too, which comes out at −3.74 eV, so neither is given as a value.", "Within 1.5 eV of the Fermi level the density of states, per eV and atom and averaged over about 0.1 eV, is highest (2.00) at the upper end of that range. Within 1.5 eV of the Fermi level it is lowest (0.017) at the lower end of that range."]}, "run_times": {"this_property": ["Our DFT code, r²SCAN single point with density of states (22 atoms, 300 k-points, 1,296-point k-mesh for the density of states): 2.0 min on 16 vCPUs (AMD EPYC)."]}}